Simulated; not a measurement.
{"formula": "AuGa", "space_group": "Cmcm", "property": "orbital make-up of the electronic states", "method": {"name": "r²SCAN, with Löwdin's projections of the states", "program": "our DFT code", "known_error": "In our tests on 61 crystals, our DFT code and VASP agreed within 0.05 eV on a centre and 1 point on a share nine times in ten, but another choice of orbitals often changes a share by 10 to 60% of itself, and typically moves a centre by 0.1 eV, or by 0.3 for an early metal's d and 0.7 for a metal's p."}, "notes": ["Our DFT code projects the states on free atoms' orbitals, made orthogonal by Löwdin's method, and our own script averages over energy, so counts and shares are approximate.", "A shell's centre is the mean energy of the middle 80% of its filled states, over all its element's atoms, and its marks are the means around their 10% and 90% points. Its count includes its share of the bonds, so a formally empty shell has one too.", "Energies are from the Fermi level, and states are counted down to −12 eV, or −17 for Ga 4s and Ga 4p. A shell may have gaps between its marks, so its centre is a mean and needn't be a level. Weight in a distant band can pull a mark far out, and the centre too.", "Densities of states are of both spins, and are converged to about 5%, except beside narrow peaks and in dips. Those at the Fermi level are averaged over about 0.1 eV, so beside a steep edge they take in its tail.", "The rest of the states lies in shells that aren't named, such as most elements' outer s, or in no orbital, as between the atoms. Most metals' empty p shells aren't projected on, so their neighbours' counts and shares take in part of that weight.", "These states are calculated without spin–orbit coupling, which would split Au 5d."], "structure": {"cell": {"a": 3.23, "b": 9.33, "c": 4.93}, "sites": [["Au", "4c", 0, 0.0877, 0.25], ["Ga", "4c", 0, 0.809, 0.25]], "relaxed_in": "r²SCAN", "starting_structure": "a calculated one from the Alexandria database"}, "values": {"filled_shells": {"Au 5d": {"electrons_per_atom": 9.6, "centre_eV": -4.96, "lower_mark_eV": -6.4, "upper_mark_eV": -3.4}, "Ga 4s": {"electrons_per_atom": 1.3, "centre_eV": -6.16, "lower_mark_eV": -9.7, "upper_mark_eV": -1.2}, "Ga 4p": {"electrons_per_atom": 2.1, "centre_eV": -3.99, "lower_mark_eV": -8.3, "upper_mark_eV": -0.5}}, "states_at_the_fermi_level_per_eV_per_atom": 0.3, "mean_states_per_eV_per_atom_in_ranges_from_the_fermi_level": {"−1.5 to 0 eV": 0.33, "−0.3 to 0 eV": 0.34, "0 to 0.3 eV": 0.28, "0 to 1.5 eV": 0.25}, "shares_at_the_fermi_level_percent": {"Ga 4p": 58, "Ga 4s": 15, "Au 5d": 12, "the rest": 14}, "states_at_the_fermi_level_per_eV_per_atom_of_its_element": {"Au 5d": 0.074, "Ga 4s": 0.093, "Ga 4p": 0.35}}, "ground_state": {"method": "r²SCAN", "program": "our DFT code", "energy_above_hull_meV_per_atom": 34, "magnetic_order": "none"}, "notes_on_the_results": {"notes": ["Within 1.5 eV of the Fermi level the density of states, per eV and atom and averaged over about 0.1 eV, is highest (0.36) at −0.25 eV. Within 1.5 eV of the Fermi level it is lowest (0.21) at +1.10 eV.", "The remaining notes are on the crystal's structure and ground state.", "The crystal's relaxation began in space group P2_1/m with 4 atoms in the primitive cell, and ended within 0.03 Å of the higher symmetry of space group Cmcm.", "The crystal lies 34 meV per atom above another structure of this formula, a measured one (COD 9008926) in space group Pnma."]}, "run_times": {"this_property": ["Our DFT code, r²SCAN single point with density of states (4 atoms, 672 k-points, 3,822-point k-mesh for the density of states): 8 s on 16 vCPUs (AMD EPYC)."]}}